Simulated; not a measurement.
{"formula": "Hf3Au2Zn4", "space_group": "C2/m", "property": "Bader charges", "method": {"name": "r²SCAN, with Bader's analysis of the density", "program": "our DFT code", "known_error": "In our tests on over 100 crystals, our DFT code's and VASP's mean charges of an element differed by 0.01 e in the median, and by about 0.3 e at most, in perchlorates, where our DFT code's match a calculation with all the electrons."}, "notes": ["Sites are numbered by element in the order of the structure's list, and are given only where an element's atoms differ by 0.05 e or more.", "A Bader charge is not an oxidation state: in a salt it's usually smaller, and in an alloy it also counts how the atoms share the space.", "Our own script averages the atoms' charges, and gives any maximum of the density on a bond between two like atoms of a non-metal or metalloid to those atoms.", "Electrons between the atoms, as in an electride, count as an atom's unless the density has a maximum there.", "The values leave out spin–orbit coupling."], "structure": {"cell": {"a": 9.749, "b": 4.433, "c": 8.267, "beta": 120.61}, "sites": [["Hf", "2a", 0, 0, 0], ["Hf", "4i", 0.3344, 0, 0.3311], ["Au", "4i", 0.3888, 0, 0.7246], ["Zn", "4i", 0.0625, 0, 0.4007], ["Zn", "4i", 0.2829, 0, 0.9561]], "relaxed_in": "r²SCAN", "starting_structure": "a calculated one from the Alexandria database"}, "values": {"mean_charges_e": {"Hf": 1.45, "Au": -1.58, "Zn": -0.3}, "charges_of_unlike_sites_e": {"Zn1": -0.22, "Zn2": -0.37}, "mean_basin_volumes_Å3": {"Hf": 14.9, "Au": 23.7, "Zn": 15.4}}, "ground_state": {"method": "r²SCAN", "program": "our DFT code", "energy_above_hull_meV_per_atom": 30, "magnetic_order": "none"}, "run_times": {"this_property": ["Our DFT code, r²SCAN single point with Bader charges (9 atoms, 648 k-points): 19 s on 16 vCPUs (AMD EPYC)."]}}